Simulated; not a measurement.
{"formula": "NiRuF6", "space_group": "R-3", "property": "surface energy and band edges", "of": {"face": "(0 1 -1 2)", "termination": "half a plane of F, with 2 F at 1.26 Å, NiRu at 1.79 Å, 2 F at 2.31 Å, 2 F at 3.60 Å and 2 F at 4.89 Å beneath it as cut"}, "method": {"name": "r²SCAN+U (U = 2.4 eV on Ni) on a slab, with HSE06 for the band edges that are marked so", "program": "dft", "known_error": "Magnets with a gap are untested, and on ten faces of other crystals ionisation energies were on average 0.8 eV too low in r²SCAN and 0.4 eV off in HSE06, and up to 1.7 and 1.1 too low. No slab in those tests had a U."}, "notes": ["The slab was started in the crystal's magnetic order, and no other was tried at the face.", "The band edges are the crystal's own, and leave out the face's states in the gap.", "The moments are sizes, for each element's outermost atoms, however deep those lie. Each is within a sphere whose radius is about 0.4 of its atom's shortest bond, so a change in that bond at the face changes the value by that alone.", "The cut leaves half of one plane on each side, and a face that ends in a whole plane can have very different values.", "The cut breaks 7.5 Ni–F (1.98 Å) bonds per nm², for the two new faces together.", "With a U, the d or f electrons at a face may have several states, and no other was sought.", "The slab is bare and stoichiometric. A learned potential (PET-OMat) chose its cut and starting positions, from which r²SCAN+U relaxed it, with its middle held. A reconstruction may have been missed.", "The remaining notes are on the crystal's structure and ground state.", "r²SCAN+U can choose the wrong magnetic order, or give one to a crystal that really has none."], "caution": "The crystal's structure or ground state is in some doubt; see the notes after the results.", "values": {"surface_energy_J_per_m2": 0.37, "ionisation_energy_eV": 7.46, "electron_affinity_eV": 6.8, "ionisation_energy_hse06_eV": 8.86, "electron_affinity_hse06_eV": 6.41, "gap_at_face_eV": 0.29, "filled_surface_states_above_valence_top_eV": 0.36, "tensile_surface_stress_averaged_over_directions_N_per_m": 0.5, "outer_atoms_move_out_from_slab_middle_A": {"F": 0.0}, "moment_within_spheres_of_topmost_atoms_μB": {"Ni": 1.72, "Ru": 1.07}, "their_moment_within_spheres_in_the_crystal_μB": {"Ni": 1.73, "Ru": 1.17}}, "structure": {"cell": {"a": 4.946, "c": 13.698}, "sites": [["Ni", "3a", 0, 0, 0], ["Ru", "3b", 0, 0, 0.5], ["F", "18f", 0.009, 0.3608, 0.2492]], "relaxed_in": "r²SCAN+U (U = 2.4 eV on Ni)", "starting_structure": "a calculated one, made by putting other elements into a structure from the Materials Project or the Crystallography Open Database and relaxing it with the learned potential PET-OMat", "slab": {"atoms": 48, "thickness_A": 21.7, "surface_cell": {"a": 4.93, "b": 5.41, "gamma": 90.3}}}, "ground_state": {"method": "r²SCAN+U", "program": "dft", "energy_above_hull_meV_per_atom": 0, "magnetic_order": "antiferromagnetic"}, "notes_on_the_results": {"notes": ["The remaining notes are on the crystal's structure and ground state.", "In its magnetic order, a distortion strains the crystal by up to 0.8% and shifts atoms by up to 0.02 Å, which is averaged out in the structure that is given.", "The crystal has moments on Ru, which has no U, and in our tests on such compounds the gap in r²SCAN+U was typically a third of HSE06's.", "The ground state leaves out spin–orbit coupling, which is strong on Ru, and can change or remove the moments, and with them the order and any gap."]}, "run_times": {"this_property": ["The learned potential PET-OMat, first guess at the structure, which DFT may not use (16 atoms): 10 s on 4 vCPUs (AMD EPYC).", "The learned potential PET-OMat, screening and relaxations of candidate slabs, 4 runs: from 3.9 min (at most 96 atoms, 1 face) to 11 min (at most 96 atoms, 13 faces) on 16 vCPUs (AMD EPYC), summing to 24 min.", "r²SCAN+U relaxation in a fixed cell, 8 runs (spin-polarised, cell with vacuum): from 1.9 min (32 atoms, 25 k-points, 6 steps) to 9.6 min (80 atoms, 40 k-points, 6 steps) on 16 vCPUs (AMD EPYC), summing to 30 min.", "r²SCAN+U single point, 14 runs (spin-polarised): from 23 s (16 atoms, 180 k-points) to 16 min (80 atoms, 77 k-points, cell with vacuum) on 16 vCPUs (AMD EPYC), summing to 57 min.", "r²SCAN+U single point with band energies, 4 runs (spin-polarised): from 9 s (16 atoms, 48 k-points, bands at 1 k-point) to 20 min (80 atoms, 77 k-points, bands at 29 k-points, cell with vacuum) on 16 vCPUs (AMD EPYC), summing to 25 min.", "HSE06 single point with band energies (16 atoms, 48 k-points, bands at 3 k-points, spin-polarised): 51 s on 16 vCPUs (AMD EPYC).", "HSE06 single point, 2 runs (spin-polarised, cell with vacuum): 3.1 min (32 atoms, 12 k-points) and 12 min (48 atoms, 15 k-points) on 16 vCPUs (AMD EPYC).", "Together these used 40 vCPU-hours.", "These runs were for 4 cuts of its faces together."]}}